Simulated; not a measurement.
{"formula": "Ti2O3", "space_group": "R-3c", "property": "the elastic constants, and the bulk, shear and Young's moduli", "method": {"name": "small strains, starting from the crystal as relaxed in vdW-DF-cx", "program": "VASP 6.6.1", "run_in": "vdW-DF-cx", "as_run": ["VASP strained the relaxed crystal, in vdW-DF-cx."], "in_general": "The cell is strained slightly along each independent direction, its atoms are relaxed, and the elastic constants are read from the stresses, in the ground state's own method and magnetic order. The moduli are Hill's means for a dense polycrystal at 0 K. They say how a perfect crystal gives at first, and nothing of when it yields or breaks. Our DFT code, VASP or ABINIT gives the forces and stresses, and our own scripts fit the constants to them. Outside our DFT code they also relax the atoms, and they correct VASP's stress for its cutoff."}, "notes": ["VASP strained the relaxed crystal, in vdW-DF-cx."], "structure": {"cell": {"a": 5.059, "c": 13.852}, "sites": [["Ti", "12c", 0, 0, 0.1547], ["O", "18e", 0.3128, 0, 0.25]], "relaxed_in": "vdW-DF-cx", "starting_structure": "a measured one from the Crystallography Open Database"}, "values": {"bulk_modulus_in_GPa": 229, "shear_modulus_in_GPa": 89, "Young's_modulus_in_GPa": 236}, "notes_on_the_results": {"notes": ["Elastic constants in GPa (atoms relaxed under strains of about 2%, x along a and y in the plane of a and b): C₁₁ = 349, C₁₂ = 175, C₁₃ = 174, C₃₃ = 322, C₄₄ = 97.1, C₁₄ = −7.5.", "A polycrystal, by Hill's mean: bulk modulus 229 GPa, shear modulus 88.9 GPa, Young's modulus 236 GPa, Poisson's ratio 0.33."]}, "run_times": {"this_calculation": ["The learned potential PET-OMat, finite-difference Hessian to precondition DFT's relaxation, 4 runs (10 atoms): 12 to 14 s each on 4 vCPUs (AMD EPYC), summing to 53 s.", "VASP, vdW-DF-cx relaxation in a fixed cell for the elastic constants, 4 runs (10 atoms, 12×12×12 k-mesh, 4 steps): 16 to 33 min each on 16 vCPUs (AMD EPYC), summing to 1.8 h.", "Together these used 29 vCPU-hours."]}}